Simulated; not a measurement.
{"formula": "La2Ni4SnGe3", "space_group": "P-4m2", "property": "Bader charges", "method": {"name": "r²SCAN, with Bader's analysis of the density", "program": "our DFT code", "known_error": "In our tests on over 100 crystals, our DFT code's and VASP's mean charges of an element differed by 0.01 e in the median, and by about 0.3 e at most, in perchlorates, where our DFT code's match a calculation with all the electrons."}, "notes": ["Sites are numbered by element in the order of the structure's list, and are given only where an element's atoms differ by 0.05 e or more.", "A Bader charge is not an oxidation state: in a salt it's usually smaller, and in an alloy it also counts how the atoms share the space.", "Our own script averages the atoms' charges, and gives any maximum of the density on a bond between two like atoms of a non-metal or metalloid to those atoms.", "Electrons between the atoms, as in an electride, count as an atom's unless the density has a maximum there.", "The values leave out spin–orbit coupling."], "structure": {"cell": {"a": 4.247, "c": 9.886}, "sites": [["La", "2g", 0, 0.5, 0.2382], ["Ni", "1a", 0, 0, 0], ["Ni", "1b", 0.5, 0.5, 0], ["Ni", "2g", 0, 0.5, 0.637], ["Sn", "1c", 0.5, 0.5, 0.5], ["Ge", "1d", 0, 0, 0.5], ["Ge", "2g", 0, 0.5, 0.8808]], "relaxed_in": "r²SCAN", "starting_structure": "a calculated one from the Alexandria database"}, "values": {"mean_charges_e": {"La": 1.54, "Ni": -0.45, "Sn": 0.05, "Ge": -0.44}, "charges_of_unlike_sites_e": {"Ni1": -0.34, "Ni2": -0.34, "Ni3": -0.57, "Ge1": -0.37, "Ge2": -0.48}, "mean_basin_volumes_Å3": {"La": 20.9, "Ni": 15.0, "Sn": 20.2, "Ge": 18.7}}, "ground_state": {"method": "r²SCAN", "program": "our DFT code", "energy_above_hull_meV_per_atom": 16, "magnetic_order": "none"}, "run_times": {"this_property": ["Our DFT code, r²SCAN single point with Bader charges (10 atoms, 486 k-points): 1.8 min on 4 vCPUs (Intel Xeon)."]}}